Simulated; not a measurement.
{"title": "HCl splitting its H–Cl bond, from starts over Ga and O, on amorphous InGaZnO₄ with 6.9 OH per nm²", "sort": "an etchant's dissociation", "process": "chemical etching, by neutral molecules or atoms in a vacuum, with no ions, light or solvent", "equation": "the surface + HCl(g) → Cl (held as an anion, with a Bader charge of -0.8, near the surface but with no covalent bond to it) + H (on 1 O)", "notation": "A star marks an atom that is bound to the rest of the solid, a dot a dangling bond, and (g) one molecule or atom in the gas.", "surface": "amorphous InGaZnO₄ with 6.9 OH per nm².", "molecules": ["HCl, hydrogen chloride"], "series": [{"series": "A molecule parts over two of the surface's atoms (the proton's relay: none; the surface: amorphous InGaZnO₄ with 6.9 OH per nm²; the atoms to which its halves are drawn: Ga and O)", "what_changes": "the etchant", "here": "HCl"}, {"series": "A molecule parts over two of the surface's atoms (the etchant: HCl; the proton's relay: none; the atoms to which its halves are drawn: a cation and O)", "what_changes": "the surface and its site", "here": "amorphous InGaZnO₄ with 6.9 OH per nm²; Ga and O"}], "method": {"slab": "The slab was cut from a glass that the learned potential PET-MAD-S 1.6 quenched from the melt, and that r²SCAN+rVV10 relaxed to zero stress. Its lower part is held, and carries three split water molecules. That potential placed the water, and annealed the slab, and r²SCAN+rVV10 then chose among several forms. For this record DFT relaxed all but the 49 held atoms of the slab's 105 (Ga₁₂In₁₂Zn₁₂H₁₄O₅₅), in a periodic cell of 10.83 by 10.76 Å at 88° (1.16 nm²) that is 27.5 Å high.", "dft": "Plane-wave PAW DFT, with a cutoff of 540 eV (around which the plane waves fade out), the Γ point alone, Gaussian smearing of 0.01 eV and a dipole correction. Each gas is one molecule in a box, at the same cutoff. Structures were converged on r²SCAN+rVV10's own forces, to 0.03 eV/Å unless a doubt says otherwise, by our optimiser, in which a learned potential only chooses the next point. Each energy is then a single point with a search for lower electronic states, magnetic ones included. The values in HSE06-D3(BJ), rev-vdW-DF2, RPBE and ωB97M-V are such single points on r²SCAN+rVV10's structures, and not those methods' own minima or saddles. RPBE has no dispersion term, so can put a state that dispersion binds, as it does a large adsorbed molecule, far too high.", "search": "Paths were searched with the potential PET-MAD (PET-MAD-S 1.6, learned from r²SCAN without spin), with D3(BJ) added. From 8 choices of reacting atoms it relaxed 128 poses with the bonds half made, tried to climb from 26 of them to saddles, and drove the bonds from 16 other starts, and found 16 paths, repeats included. One of the lowest paths was then tried in DFT. A lower path, or another reaction altogether, may exist. Any barrier between the gas and the path's start wasn't searched for in DFT. Beside those counts, a second search from 40 new starts, with another learned potential, offered DFT two further paths.", "zero_point_terms": "They are harmonic, from the vibrations of 10 atoms at and around the reacting bonds, with all the others held."}, "known_errors": ["This sort of step hasn't been checked against measurements. Where 17 saddles from the same search were set against experiments, mostly for small molecules on silicon and metals, r²SCAN+rVV10's energy from the gas was off by 0.38 eV on average (70% of their mean size), and too low in 16.", "In a random 44 steps with a whole barrier, a harder search from another seed moved that by a mean 0.04 eV (3%), and lowered no highest saddle by over 0.05 eV, but in two it found only a barrier 0.3 or 0.5 eV (5 or 48%) higher. Of eight with a partial or stray path, it lowered one by 1.05 eV (75% of those barriers' mean). Of 11 with no barrier, it gave a saddle in one. ", "Energies are electronic ones, extrapolated to no smearing, with no zero-point, thermal or entropy terms and no spin–orbit coupling. They hold for this slab and coverage, and the slab's size wasn't varied for this case."], "doubts": ["This is one patch of 1.2 nm² of one glass, whose sites differ from each other and from other patches'.", "Some of these results are doubtful; see the notes after them."], "reacting_bonds": {"mechanism_searched": "The molecule's Cl is drawn towards Ga, but may end elsewhere. Its H is drawn towards O, but may end elsewhere.", "site_and_mechanism": "over two bonded atoms", "bonds_to_break": ["Cl106–H107"], "pairs_that_the_search_drew_together": ["Ga81–Cl106", "O69–H107"]}, "outcome": "No barrier was found along this path. DFT followed it downhill to the reacted state. It starts 0.26 eV below the reactants apart, with the gas's nearest atom 2.4 Å from one of the surface's.", "values": [{"quantity": "barrier from the path's start to its end", "definition": "No saddle was found, in r²SCAN+rVV10. The other methods didn't test that.", "eV": {"r²SCAN+rVV10": 0.0}}, {"quantity": "reaction energy", "definition": "The energy of the path's end less that of the reactants apart. It's negative where the step releases energy. The product is the minimum in which this path ends, and may not be the lowest.", "eV": {"r²SCAN+rVV10": -1.09, "HSE06-D3(BJ)": -1.1, "rev-vdW-DF2": -0.95, "RPBE": -0.37, "ωB97M-V": -1.09}, "agreement": "The slab's 4 methods with dispersion agree on the sign, and span 0.15 eV, or 14% of r²SCAN+rVV10's value. RPBE, without dispersion, has the same sign as r²SCAN+rVV10.", "zero_point_term_to_add_eV": {"r²SCAN+rVV10": 0.14}}, {"quantity": "reaction energy to the lowest product found", "definition": "The energy of the same bond's splitting, to the lowest product of a separate search over sites and conformers, which a learned potential proposed and DFT relaxed. No path to that product was calculated. This case's series take this value. Its route or site: over two bonded atoms. In it O69 is bonded to H107, Zn73 and Ga84; Ga81 is bonded to O66, O67, O79 and Cl106; Cl106 is bonded to Ga81; H107 is bonded to O69. The lowest product also has O69–Ga81 parted, which its energy includes.", "eV": {"r²SCAN+rVV10": -1.93, "HSE06-D3(BJ)": -1.91, "rev-vdW-DF2": -1.78, "RPBE": -1.37, "ωB97M-V": -1.97}, "agreement": "The slab's 4 methods with dispersion agree on the sign, and span 0.19 eV, or 10% of r²SCAN+rVV10's value. RPBE, without dispersion, has the same sign as r²SCAN+rVV10."}], "states": {"about": "All of these are r²SCAN+rVV10's, unless a key names another method. An atom's number is its place in the cell, and a bonded neighbour is any atom within about 1.3 times the sum of the covalent radii, which at a saddle can be a mere contact. Energies count from the surface before the step, with any arriving gas far away. Stiff vibrations are the harmonic ones above 1300 cm⁻¹, of the atoms around the reacting bonds alone. A slab's gap and edges are those of the whole thin slab at its k-points, surface states and underside included, so they aren't the material's own. Where a molecule has no bound empty level, its LUMO is a state of its box. The dipole is the whole cell's, and is positive where its positive end is on top.", "in_order": [{"state": "the surface before the step", "is": "a minimum", "stiff_vibrations_per_cm": [3725], "bonded_neighbours_Å": {"O69": "Zn73 1.88, Ga81 1.90, Ga84 1.93", "Ga81": "O66 1.78, O79 1.85, O67 1.86, O69 1.90"}, "bader_charges_e": {"O69": -1.28, "Ga81": 1.92}, "gap_eV": {"r²SCAN+rVV10": 1.91, "HSE06-D3(BJ)": 3.06}, "band_edges_from_the_vacuum_eV": {"r²SCAN+rVV10": {"highest_filled": -5.87, "lowest_empty": -3.96}, "HSE06-D3(BJ)": {"highest_filled": -6.7, "lowest_empty": -3.64}}, "dipole_e_Å": -0.32}, {"state": "the arriving gas", "is": "a molecule of HCl", "lengths_Å": {"Cl106–H107": 1.28}, "stiff_vibrations_per_cm": [2974], "bonded_neighbours_Å": {"Cl106": "H107 1.28", "H107": "Cl106 1.28"}, "bader_charges_e": {"Cl106": -0.29, "H107": 0.29}, "homo_lumo_gap_eV": {"r²SCAN+rVV10": 7.77, "HSE06-D3(BJ)": 8.29}}, {"state": "the path's start", "is": "no minimum, but the point from which DFT's free relaxation began, as the potential's search placed it", "energy_eV": -0.26, "lengths_Å": {"Cl106–H107": 1.29, "Ga81–Cl106": 4.33, "O69–H107": 2.35}}, {"state": "the path's end", "is": "a minimum", "energy_eV": -1.09, "lengths_Å": {"Cl106–H107": 3.83, "Ga81–Cl106": 5.1, "O69–H107": 0.96}, "stiff_vibrations_per_cm": [3772, 3810], "bonded_neighbours_Å": {"O69": "H107 0.96, Zn73 1.95, Ga81 2.02, Ga84 2.25", "Ga81": "O66 1.76, O67 1.82, O79 1.84, O69 2.02", "Cl106": "none", "H107": "O69 0.96"}, "bader_charges_e": {"O69": -1.27, "Ga81": 1.93, "Cl106": -0.78, "H107": 0.61, "sum over the atoms from the gas": -0.16}, "gap_eV": {"r²SCAN+rVV10": 1.94, "HSE06-D3(BJ)": 3.07}, "dipole_e_Å": -0.61}]}, "structures": {"about": "Positions in Å of the reacting groups and the atoms that hold them, with the vacuum along +z. The minima and saddles are r²SCAN+rVV10's. The slab is periodic in its plane, so two bonded atoms may be printed a cell apart.", "the path's start": "O66 7.04 5.98 17.54; O67 8.37 7.92 15.52; O69 10.27 6.66 17.03; Zn73 10.26 8.41 16.27; O79 9.13 4.94 15.55; Ga81 8.45 6.37 16.53; Ga84 11.03 5.35 15.79; Cl106 -1.09 7.16 20.59; H107 10.06 6.90 19.36", "the path's end": "O66 6.96 5.59 17.27; O67 8.37 7.83 15.33; O69 10.10 6.71 17.04; Zn73 10.13 8.46 16.18; O79 9.17 4.96 15.43; Ga81 8.26 6.30 16.32; Ga84 11.03 5.23 15.60; Cl106 3.28 6.06 17.40; H107 10.36 6.57 17.96"}, "notes_on_the_results": {"doubts": ["Off the path, the search met a minimum at -0.56 eV in r²SCAN+rVV10, in which bonds have already changed (Cl106–H107 parted). So there may be an easier way, and no value counts from it."]}, "run_times": ["search for the step's paths with the learned potential PET-MAD and D3(BJ) (107 atoms): 1,419 s on 16 vCPUs (Intel Xeon).", "starts for a second search with the learned potential PET-MAD and D3(BJ) (107 atoms): 288 s on 8 vCPUs (AMD EPYC).", "searches for saddles and their ends with a learned potential, and not DFT (107 atoms): 30 s on one shared H100.", "single points on a second search's paths with the learned potential PET-MAD and D3(BJ) (107 atoms): 90 s on 4 vCPUs (AMD EPYC).", "r²SCAN+rVV10 relaxation, with the learned potential PET-MAD choosing the steps, 6 runs (105 to 107 atoms): 49 to 135 s each on 16 vCPUs (AMD EPYC, Intel Xeon).", "r²SCAN+rVV10 single point, with a search for lower electronic states, 8 runs (105 to 107 atoms): 47 to 124 s each on 16 vCPUs (AMD EPYC, Intel Xeon).", "r²SCAN+rVV10 relaxation of a molecule in the DFT code, with the learned potential PET-MAD choosing the steps (2 atoms): 11 s on 8 vCPUs (AMD EPYC).", "r²SCAN+rVV10 single point of a molecule in the DFT code, with a search for lower electronic states (2 atoms): 15 s on 8 vCPUs (AMD EPYC).", "r²SCAN+rVV10 search for saddles and their ends in the DFT code, with the learned potential PET-MAD choosing the steps (107 atoms): 356 s on 16 vCPUs (AMD EPYC).", "search for the lowest product with the learned potential PET-MAD and D3(BJ) (107 atoms): 369 s on 16 vCPUs (Intel Xeon).", "rev-vdW-DF2 single point, with a search for lower electronic states, 2 runs (105 to 107 atoms): 46 to 60 s each on 16 vCPUs (AMD EPYC).", "RPBE single point, with a search for lower electronic states, 2 runs (105 to 107 atoms): 39 to 43 s each on 16 vCPUs (AMD EPYC, Intel Xeon).", "HSE06-D3(BJ) single point, with a search for lower electronic states (107 atoms): 278 s on 16 vCPUs (Intel Xeon).", "ωB97M-V single point, with a search for lower electronic states (107 atoms): 1,152 s on 16 vCPUs (Intel Xeon).", "rev-vdW-DF2 single point of a molecule in the DFT code, with a search for lower electronic states (2 atoms): 12 s on 8 vCPUs (AMD EPYC).", "RPBE single point of a molecule in the DFT code, with a search for lower electronic states (2 atoms): 6 s on 8 vCPUs (AMD EPYC).", "HSE06-D3(BJ) single point of a molecule in the DFT code, with a search for lower electronic states (2 atoms): 14 s on 8 vCPUs (AMD EPYC).", "ωB97M-V single point of a molecule in the DFT code, with a search for lower electronic states (2 atoms): 33 s on 8 vCPUs (AMD EPYC).", "HSE06-D3(BJ) single point, with a search for lower electronic states (105 atoms): 13 s on one H200.", "ωB97M-V single point, with a search for lower electronic states (105 atoms): 23 s on one H200.", "rev-vdW-DF2 single points on 2 structures in the DFT code, with a search for lower electronic states (107 atoms): 112 s on 16 vCPUs (AMD EPYC).", "RPBE single points on 2 structures in the DFT code, with a search for lower electronic states (107 atoms): 86 s on 16 vCPUs (AMD EPYC).", "HSE06-D3(BJ) single points on 2 structures in the DFT code, with a search for lower electronic states (107 atoms): 36 s on one H200.", "ωB97M-V single points on 2 structures in the DFT code, with a search for lower electronic states (107 atoms): 69 s on one H200.", "r²SCAN+rVV10 force constants by finite differences in the DFT code, 3 runs (105 to 107 atoms): 406 to 479 s each on 16 vCPUs (AMD EPYC).", "r²SCAN+rVV10 force constants by finite differences in the DFT code (2 atoms): 27 s on 8 vCPUs (AMD EPYC)."]}